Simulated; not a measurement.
{"formula": "Hf5Al3N", "space_group": "P6_3/mcm", "property": "shifts of the vibrations at Γ with pressure", "method": {"name": "harmonic modes at Γ, from force constants by perturbation theory in r²SCAN, in cells with 2% less and more volume, with the shape and atoms relaxed", "program": "The DFT code, with our own scripts for the modes and their slopes", "known_error": "In our only test on a metal, Sb, the slope was nearly twice the measured one, while in 14 insulators without moments, half of 62 measured slopes, all under 10 cm⁻¹ per GPa, were met within 0.4."}, "notes": ["A Grüneisen parameter is −d ln ν/d ln V, and a slope is that times the frequency over the bulk modulus, both at zero pressure and 0 K.", "A line whose frequency is imaginary or zero is given no shift.", "In our tests, two codes' Grüneisen parameters differed by up to 0.15 for lines above 170 cm⁻¹, and mostly by up to 0.4 for those from 90 to 150, and none under 90 was compared. For a line near 90 cm⁻¹ that pressure softens fast, they were −5.9 and −4.4.", "A negative frequency is an imaginary one.", "The k-points can move a metal's low modes far: in our tests a denser mesh raised one by half in one metal, and made a large imaginary one real in another.", "The values leave out spin–orbit coupling."], "caution": "Some of these results are doubtful; see the notes after them.", "structure": {"cell": {"a": 8.053, "c": 5.651}, "sites": [["Hf", "4d", "1/3", "2/3", 0], ["Hf", "6g", 0.225, 0, 0.25], ["Al", "6g", 0.5962, 0, 0.25], ["N", "2b", 0, 0, 0]], "relaxed_in": "r²SCAN", "starting_structure": "a calculated one from the Materials Project"}, "values": {"highest_mode_slope_cm-1_per_GPa": 5.8, "highest_mode_gruneisen_parameter": 1.38, "least_gruneisen_parameter_of_modes_from_50_cm-1": 0.36, "modes": [{"frequency_cm-1": -27, "symmetry": "E1g", "allowed_in": "Raman", "gruneisen_parameter": null, "slope_cm-1_per_GPa": null, "kinetic_energy_and_motion": "Hf 85%"}, {"frequency_cm-1": 87, "symmetry": "E1g", "allowed_in": "Raman", "gruneisen_parameter": 2.5, "slope_cm-1_per_GPa": 1.6, "kinetic_energy_and_motion": "Hf 100%"}, {"frequency_cm-1": 88, "symmetry": "A2u", "allowed_in": "infrared", "gruneisen_parameter": 1.9, "slope_cm-1_per_GPa": 1.2, "kinetic_energy_and_motion": "Hf 94%"}, {"frequency_cm-1": 94, "symmetry": "E1u", "allowed_in": "infrared", "gruneisen_parameter": 1.6, "slope_cm-1_per_GPa": 1.1, "kinetic_energy_and_motion": "Hf 95%"}, {"frequency_cm-1": 97, "symmetry": "E2g", "allowed_in": "Raman", "gruneisen_parameter": 1.5, "slope_cm-1_per_GPa": 1.1, "kinetic_energy_and_motion": "Hf 96%"}, {"frequency_cm-1": 108, "symmetry": "E2g", "allowed_in": "Raman", "gruneisen_parameter": 2.0, "slope_cm-1_per_GPa": 1.6, "kinetic_energy_and_motion": "Hf 100%"}, {"frequency_cm-1": 108, "symmetry": "E2u", "allowed_in": "neither Raman nor infrared", "gruneisen_parameter": 1.2, "slope_cm-1_per_GPa": 1.0, "kinetic_energy_and_motion": "Hf 97%"}, {"frequency_cm-1": 117, "symmetry": "A2g", "allowed_in": "neither Raman nor infrared", "gruneisen_parameter": 1.0, "slope_cm-1_per_GPa": 0.9, "kinetic_energy_and_motion": "Hf 97%"}, {"frequency_cm-1": 119, "symmetry": "B1g", "allowed_in": "neither Raman nor infrared", "gruneisen_parameter": 1.2, "slope_cm-1_per_GPa": 1.0, "kinetic_energy_and_motion": "Hf 100%"}, {"frequency_cm-1": 123, "symmetry": "E2u", "allowed_in": "neither Raman nor infrared", "gruneisen_parameter": 1.3, "slope_cm-1_per_GPa": 1.2, "kinetic_energy_and_motion": "Hf 99%"}, {"frequency_cm-1": 133, "symmetry": "E2g", "allowed_in": "Raman", "gruneisen_parameter": 1.3, "slope_cm-1_per_GPa": 1.3, "kinetic_energy_and_motion": "Hf 97%"}, {"frequency_cm-1": 136, "symmetry": "B2u", "allowed_in": "neither Raman nor infrared", "gruneisen_parameter": 1.4, "slope_cm-1_per_GPa": 1.4, "kinetic_energy_and_motion": "Hf 99%"}, {"frequency_cm-1": 143, "symmetry": "B2g", "allowed_in": "neither Raman nor infrared", "gruneisen_parameter": 1.3, "slope_cm-1_per_GPa": 1.4, "kinetic_energy_and_motion": "Hf 99%"}, {"frequency_cm-1": 143, "symmetry": "E1u", "allowed_in": "infrared", "gruneisen_parameter": 1.4, "slope_cm-1_per_GPa": 1.5, "kinetic_energy_and_motion": "Hf 99%"}, {"frequency_cm-1": 143, "symmetry": "B1u", "allowed_in": "neither Raman nor infrared", "gruneisen_parameter": 1.1, "slope_cm-1_per_GPa": 1.2, "kinetic_energy_and_motion": "Hf 99%"}, {"frequency_cm-1": 176, "symmetry": "A2g", "allowed_in": "neither Raman nor infrared", "gruneisen_parameter": 0.36, "slope_cm-1_per_GPa": 0.5, "kinetic_energy_and_motion": "Hf 97%"}, {"frequency_cm-1": 181, "symmetry": "A1g", "allowed_in": "Raman", "gruneisen_parameter": 1.19, "slope_cm-1_per_GPa": 1.6, "kinetic_energy_and_motion": "Hf 99%"}, {"frequency_cm-1": 184, "symmetry": "B1u", "allowed_in": "neither Raman nor infrared", "gruneisen_parameter": 0.68, "slope_cm-1_per_GPa": 0.9, "kinetic_energy_and_motion": "Hf 100%"}, {"frequency_cm-1": 228, "symmetry": "B2g", "allowed_in": "neither Raman nor infrared", "gruneisen_parameter": 1.38, "slope_cm-1_per_GPa": 2.3, "kinetic_energy_and_motion": "Al 99%"}, {"frequency_cm-1": 234, "symmetry": "E2u", "allowed_in": "neither Raman nor infrared", "gruneisen_parameter": 1.26, "slope_cm-1_per_GPa": 2.2, "kinetic_energy_and_motion": "Al 97%"}, {"frequency_cm-1": 246, "symmetry": "E1g", "allowed_in": "Raman", "gruneisen_parameter": 1.46, "slope_cm-1_per_GPa": 2.6, "kinetic_energy_and_motion": "Al 85%, Hf 15%"}, {"frequency_cm-1": 251, "symmetry": "A2u", "allowed_in": "infrared", "gruneisen_parameter": 1.26, "slope_cm-1_per_GPa": 2.3, "kinetic_energy_and_motion": "Al 85%"}, {"frequency_cm-1": 298, "symmetry": "E1u", "allowed_in": "infrared", "gruneisen_parameter": 1.6, "slope_cm-1_per_GPa": 3.5, "kinetic_energy_and_motion": "Al 86%"}, {"frequency_cm-1": 303, "symmetry": "B1u", "allowed_in": "neither Raman nor infrared", "gruneisen_parameter": 1.43, "slope_cm-1_per_GPa": 3.2, "kinetic_energy_and_motion": "Al 99%"}, {"frequency_cm-1": 311, "symmetry": "A1g", "allowed_in": "Raman", "gruneisen_parameter": 1.35, "slope_cm-1_per_GPa": 3.1, "kinetic_energy_and_motion": "Al 99%"}, {"frequency_cm-1": 315, "symmetry": "E2g", "allowed_in": "Raman", "gruneisen_parameter": 1.43, "slope_cm-1_per_GPa": 3.3, "kinetic_energy_and_motion": "Al 94%"}, {"frequency_cm-1": 340, "symmetry": "E2g", "allowed_in": "Raman", "gruneisen_parameter": 1.31, "slope_cm-1_per_GPa": 3.3, "kinetic_energy_and_motion": "Al 99%"}, {"frequency_cm-1": 341, "symmetry": "A2u", "allowed_in": "infrared", "gruneisen_parameter": 2.41, "slope_cm-1_per_GPa": 6.0, "kinetic_energy_and_motion": "N 98%; stretches Hf–N"}, {"frequency_cm-1": 343, "symmetry": "E1u", "allowed_in": "infrared", "gruneisen_parameter": 1.39, "slope_cm-1_per_GPa": 3.5, "kinetic_energy_and_motion": "Al 93%"}, {"frequency_cm-1": 347, "symmetry": "B2u", "allowed_in": "neither Raman nor infrared", "gruneisen_parameter": 1.24, "slope_cm-1_per_GPa": 3.1, "kinetic_energy_and_motion": "Al 99%"}, {"frequency_cm-1": 357, "symmetry": "A2g", "allowed_in": "neither Raman nor infrared", "gruneisen_parameter": 1.36, "slope_cm-1_per_GPa": 3.6, "kinetic_energy_and_motion": "Al 94%"}, {"frequency_cm-1": 416, "symmetry": "E2u", "allowed_in": "neither Raman nor infrared", "gruneisen_parameter": 1.36, "slope_cm-1_per_GPa": 4.2, "kinetic_energy_and_motion": "N 99%; stretches Hf–N"}, {"frequency_cm-1": 453, "symmetry": "E1u", "allowed_in": "infrared", "gruneisen_parameter": 1.31, "slope_cm-1_per_GPa": 4.4, "kinetic_energy_and_motion": "N 91%; stretches Hf–N"}, {"frequency_cm-1": 578, "symmetry": "B1u", "allowed_in": "neither Raman nor infrared", "gruneisen_parameter": 1.38, "slope_cm-1_per_GPa": 5.8, "kinetic_energy_and_motion": "N 100%; stretches Hf–N"}], "bulk_modulus_GPa": 136, "percent_change_of_axes_for_1_percent_of_volume": {"a": 0.33, "c": 0.35}}, "ground_state": {"method": "r²SCAN", "program": "dft", "energy_above_hull_meV_per_atom": 50, "magnetic_order": "none"}, "notes_on_the_results": {"notes": ["If it's really a metal, free electrons largely hide the infrared lines.", "The lowest frequency is too near zero to tell whether the crystal would distort, since for such a vibration a real one under 49 cm⁻¹ can't be told from an imaginary one.", "Its harmonic spectrum, by frozen waves, has a mode of 26i cm⁻¹ at Γ, so the crystal may distort at 0 K, and all of this is for the undistorted structure."]}, "run_times": {"this_property": ["r²SCAN relaxation in a fixed cell, 5 runs (18 atoms, 324 k-points): from 21 s to 29 s (both of those: 3 steps) on 16 vCPUs (AMD EPYC), summing to 2.0 min.", "r²SCAN DFPT Γ-point phonons with their ground state, 3 runs (18 atoms, 324 k-points): 47 to 54 min each on 16 vCPUs (AMD EPYC), summing to 2.6 h.", "Together these used 41 vCPU-hours."]}}